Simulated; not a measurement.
{"material": "amorphous Ti₈₁Hf₁₁Bi₈ oxide", "nominal_atomic_percent": {"Bi": 2.7, "Hf": 3.72, "O": 66.22, "Ti": 27.36}, "how_its_cells_were_made": "The learned potential PET-MAD-S 1.6 cooled 6 melts of about 99 atoms (starting temperature 3000 to 3300 K) at 67 to 73 K/ps, with its pressure corrected to DFT's, to 45% of their starting temperature, and then to 300 K in a few ps. VASP, in r²SCAN+rVV10 without spin, then relaxed each glass's atoms and volume at 0 K. Springs kept the hot anions from pairing. So fast a quench leaves more disorder than a real glass has, and the composition may really crystallise or unmix.", "cells": 6, "density": {"method": "The volume that VASP's r²SCAN+rVV10 gave after the learned potential's quench.", "known_error": "It was 4% from the measured density (root mean square) in 45 oxide glasses and dense films.", "g_per_cm3": 5.11}, "thermal_conductivity": {"method": "Calculated by the harmonic theory of Allen and Feldman, in r²SCAN+rVV10 without spin, by our plane-wave PAW DFT code. That relaxed each cell's atoms again at its volume, to 0.003 eV/Å, and found its force constants by perturbation theory, at 500 eV and Γ. They were interpolated to 4×4×4 wavevectors, with the long-ranged forces of the Born charges. A mode's diffusivity sums its couplings to the others by the heat flux, and we gave that sum's delta function a Gaussian's standard deviation of 1.2 to 1.3 meV, which is four spacings of the lower half of the modes. The modes have Bose–Einstein statistics, and the structure is frozen at every temperature. Anharmonicity, the long free paths of sound waves, any electrons' heat and a film's interfaces are left out.", "known_error": "It usually reads low, and it failed its check on films. For about 55 bulk oxide glasses at room temperature, it gave a median 0.8 of the measured value, and 0.65 to 1.1 for eight in ten. About a quarter of those were measured as diffusivities, which we multiplied by our own heat capacities. For 19 oxide and nitride films the median was 0.8 too, but that range was 0.5 to 1.6, and it predicted the changes between one laboratory's films no better than assuming none. In–Zn and In–Ga–Zn oxides read 0.45 to 0.75, and no oxide of Hf or Zr could be checked. Other temperatures are nearly unchecked, and the cold values can be much lower still, as Si₃N₄'s was at 100 K.", "numerical_tests": "In tests on three to fourteen oxide cells each, other k-points, a higher cutoff or HSE06 moved the value at 300 K by under 2%. Twice the atoms moved Al₂O₃'s by 2%, and SiO₂'s by −1 ± 8%. VASP's force constants, with our own sum, agreed within 3% in two cells.", "at_300_k_w_per_m_k": 1.03, "its_standard_error_over_the_cells": 0.02, "by_cell_at_300_k_w_per_m_k": {"1": 0.994, "2": 1.06, "3": 1.02, "4": 1.07, "5": 0.97, "6": 1.09}, "thermal_diffusivity_at_300_k_mm2_per_s": 0.395, "by_temperature_w_per_m_k": {"100 K": 0.44, "150 K": 0.662, "200 K": 0.828, "250 K": 0.947, "300 K": 1.03, "400 K": 1.14, "500 K": 1.2, "600 K": 1.24}}, "minimum_thermal_conductivity": {"method": "Cahill and Pohl's formula, for comparison, with the speeds of sound from Voigt's averages of VASP's r²SCAN+rVV10 elastic constants. For those a learned potential proposed how the ions follow a strain.", "known_error": "For about 75 oxides and nitrides, the value at 300 K was a median 1.0 times the measured one, and 0.7 to 1.6 for eight in ten. Such cells' Young's moduli average about a fifth under the measured ones, so the speeds are probably a tenth low.", "longitudinal_and_transverse_speeds_km_per_s": [5.83, 3.09], "at_300_k_w_per_m_k": 1.1, "at_high_temperature_w_per_m_k": 1.3}, "thermodynamics": {"method": "Our harmonic sums over the same r²SCAN+rVV10 modes of our DFT code, at constant volume.", "known_error": "They weren't checked against measurements. They leave out anharmonicity, expansion, the glass transition and the configurational entropy.", "heat_capacity_j_per_g_k": {"100 K": 0.192, "150 K": 0.305, "200 K": 0.395, "250 K": 0.463, "300 K": 0.513, "400 K": 0.577, "500 K": 0.614, "600 K": 0.636}, "vibrational_entropy_at_300_k_j_per_k_and_mole_of_atoms": 18.2, "zero_point_energy_mev_per_atom": 72.2}, "vibrations": {"method": "Our sums over the same harmonic r²SCAN+rVV10 modes and Allen–Feldman diffusivities of our DFT code, with the cells pooled. A participation ratio is 1 where all atoms share a mode's energy equally.", "known_error": "They weren't checked against measurements. In four cells of various glasses, VASP's wavenumbers agreed within about 5 cm⁻¹ (root mean square). So small a cell describes the lowest band poorly, and overstates a localised mode's participation ratio.", "columns": ["per cent of the modes", "their mean diffusivity in mm²/s", "per cent of the conductivity at 300 K", "their mean participation ratio at Γ", "per cent of the infrared intensity at Γ, by the Born charges of every cell"], "by_wavenumber_per_cm": {"0 to 50": [1.3, 0.844, 3.8, 0.09, 0.2], "50 to 100": [5.7, 0.462, 8.9, 0.16, 0.9], "100 to 150": [7.3, 0.453, 11.1, 0.34, 2.1], "150 to 200": [8.1, 0.438, 11.4, 0.43, 4.1], "200 to 250": [8.7, 0.423, 11.4, 0.46, 5.8], "250 to 300": [8.6, 0.413, 10.6, 0.46, 9.5], "300 to 350": [8.1, 0.399, 9.1, 0.46, 10.3], "350 to 400": [7.9, 0.374, 7.8, 0.45, 11.6], "400 to 450": [7.4, 0.345, 6.3, 0.44, 11.2], "450 to 500": [7.3, 0.324, 5.4, 0.42, 9.6], "500 to 550": [6.6, 0.307, 4.2, 0.38, 9.4], "550 to 600": [5.7, 0.299, 3.2, 0.35, 8.0], "600 to 650": [4.4, 0.283, 2.1, 0.32, 6.2], "650 to 700": [2.9, 0.247, 1.1, 0.3, 3.2], "700 to 750": [2.6, 0.329, 1.2, 0.31, 1.7], "750 to 800": [2.8, 0.351, 1.2, 0.27, 2.1], "800 to 850": [2.3, 0.288, 0.7, 0.19, 1.6], "850 to 900": [1.6, 0.265, 0.4, 0.12, 1.5], "900 to 950": [0.7, 0.191, 0.1, 0.06, 1.0], "950 to 1000": [0.1, 0.295, 0.0, null, 0.0]}}, "dielectric_response": {"method": "Perturbation theory in r²SCAN+rVV10 by our DFT code, on a shifted 2×2×2 mesh, with the ions' part from the harmonic modes at Γ. One soft mode can dominate that part in a cell, so these are medians over every cell.", "known_error": "These weren't themselves checked against measurements. In 356 oxide cells both constants were a median 2% above those of a method in VASP, whose static constant erred by about 25% against measured oxides. That one was 1.6 to 1.8 times too high for five of nine films with much La or Zr, and only 0.4 to 0.6 of the four highest measured constants, those of Nb₂O₅, SrTa₂O₆, LaLuO₃ and a bismuth borate.", "electronic_dielectric_constant": 5.55, "static_dielectric_constant": 31.9, "mean_born_charges_e": {"Bi": 4.66, "Hf": 5.44, "O": -2.68, "Ti": 5.27}}, "run_times": ["r²SCAN+rVV10 relaxation, perturbation theory with a field and Allen–Feldman sums in our DFT code, 6 runs (98 to 101 atoms): 522 to 677 s each on 16 vCPUs (AMD EPYC)."]}